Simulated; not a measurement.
{"formula": "K4IrO4", "space_group": "C2/m", "property": "phonon spectrum", "method": {"name": "harmonic phonons by finite displacements in r²SCAN", "program": "The DFT code for the forces and phonopy 4.13 for the interpolation, with our own scripts for the force constants and sums", "known_error": "In our tests of r²SCAN on magnetic insulators, mostly with a U, the highest optical frequency at Γ, without any longitudinal shift, was typically 1% from the measured one and at worst 35% (17 crystals), and the entropy, which lacks the spins' part, up to 22% too low (4)."}, "notes": ["The force constants are from frozen waves at 8 distinct wavevectors, on a superlattice that is at least 11 Å across.", "Its magnetic state has less symmetry than its space group, as has any distortion that comes with it, which can split modes, and where it makes two kinds of one named point, the softer is listed.", "The LO–TO splitting is from Born charges and ε∞ found by perturbation theory with PBEsol+U, on the crystal as relaxed in PBEsol+U, with a U of 2.5 eV on Ir, so the longitudinal modes and the highest frequency are less sure than the rest.", "The sums over the modes are given whether or not the crystal survives to each temperature, and leave out anharmonicity, thermal expansion and the spins' part.", "An instability between the calculated wavevectors could be missed, as could a weak one to a uniform strain.", "The Debye temperature is that of a Debye spectrum with the same mean frequency, and can lie far from the usual one, which rests on the sound waves.", "The dispersion's lines are in the reciprocal axes of the conventional cell, and run from Γ up to the wave that doubles the primitive cell. A point with * is interpolated, which is least sure for the lowest branches, and can make a real mode imaginary. At ζ = 0 the longitudinal modes have their shift for that direction. The moments make some equivalent directions unlike. Each line is only one of those, and its indices don't say which.", "Wavevectors q are in the reciprocal axes of the conventional cell.", "The values leave out spin–orbit coupling.", "The remaining notes are on the crystal's structure and ground state.", "With spin–orbit coupling a gap in r²SCAN is usually too narrow, so it needn't be nearer the real one than the gap without.", "The magnetic orders were compared without spin–orbit coupling, which is strong on Ir, and can change which is lowest.", "r²SCAN can choose the wrong magnetic order, or give one to a crystal that really has none."], "caution": "The crystal's structure or ground state is in some doubt; see the notes after the results.", "structure": {"cell": {"a": 9.13, "b": 6.313, "c": 6.134, "beta": 105.58}, "sites": [["K", "4i", 0.192, 0, 0.586], ["K", "4i", 0.3783, 0, 0.1382], ["Ir", "2a", 0, 0, 0], ["O", "8j", 0.1102, 0.2137, 0.1993]], "relaxed_in": "r²SCAN", "starting_structure": "a calculated one from the Materials Project"}, "values": {"has_imaginary_modes": false, "highest_frequency_cm-1": 718, "optical_frequencies_at_gamma_cm-1": [108, 108, 112, 117, 129, 130, 141, 145, 146, 153, 154, 176, 178, 182, 183, 217, 241, 344, 362, 408, 580, 596, 599, 715], "frequencies_at_zone_boundary_cm-1": {"q = (0, 0, 1/2)": [42, 49, 82, 88, 96, 106, 120, 132, 133, 146, 151, 151, 152, 153, 168, 173, 178, 205, 214, 243, 345, 372, 418, 584, 593, 667, 715], "q = (1, 0, 1/2)": [46, 53, 82, 97, 98, 100, 106, 106, 124, 131, 134, 137, 163, 164, 177, 186, 192, 197, 215, 288, 345, 364, 418, 581, 598, 601, 717], "q = (1/2, 1/2, 0)": [53, 61, 69, 86, 103, 109, 111, 120, 132, 135, 143, 143, 168, 169, 177, 189, 192, 201, 227, 238, 358, 370, 404, 583, 618, 645, 712], "q = (1, 0, 0)": [56, 68, 69, 74, 91, 107, 113, 120, 132, 133, 142, 143, 159, 168, 177, 188, 195, 211, 214, 259, 347, 369, 419, 592, 593, 643, 716], "q = (1/2, 1/2, 1/2)": [73, 75, 79, 88, 95, 101, 104, 113, 133, 135, 139, 140, 153, 168, 177, 184, 192, 215, 225, 247, 361, 370, 401, 594, 616, 628, 712]}, "dispersion_cm-1": {"(ζ, 0, 0)": {"ζ = 0": [0, 0, 0, 108, 112, 113, 120, 129, 130, 141, 145, 146, 154, 165, 176, 178, 182, 195, 217, 262, 344, 375, 408, 580, 596, 649, 715], "ζ = 1/2*": [30, 38, 73, 92, 93, 103, 118, 124, 131, 136, 142, 148, 165, 169, 171, 185, 186, 201, 216, 260, 346, 371, 415, 581, 599, 646, 716], "ζ = 1": [56, 68, 69, 74, 91, 107, 113, 120, 132, 133, 142, 143, 159, 168, 177, 188, 195, 211, 214, 259, 347, 369, 419, 592, 593, 643, 716]}, "(0, ζ, 0)": {"ζ = 0": [0, 0, 0, 108, 108, 112, 117, 129, 131, 141, 145, 153, 154, 170, 176, 178, 183, 186, 217, 241, 362, 364, 408, 596, 599, 668, 715], "ζ = 1/2*": [34, 66, 82, 89, 102, 104, 110, 115, 129, 137, 148, 152, 154, 175, 177, 189, 190, 200, 227, 239, 362, 365, 405, 584, 617, 646, 714], "ζ = 1": [56, 68, 69, 74, 91, 107, 113, 120, 132, 133, 142, 143, 159, 168, 177, 188, 195, 211, 214, 259, 347, 369, 419, 592, 593, 643, 716]}, "(0, 0, ζ)": {"ζ = 0": [0, 0, 0, 108, 112, 112, 124, 129, 130, 141, 145, 146, 153, 154, 176, 178, 182, 203, 217, 247, 344, 385, 408, 580, 596, 661, 715], "ζ = 1/4*": [27, 31, 55, 100, 107, 112, 116, 126, 133, 146, 147, 149, 152, 155, 173, 178, 178, 204, 216, 245, 345, 377, 414, 582, 595, 664, 715], "ζ = 1/2": [42, 49, 82, 88, 96, 106, 120, 132, 133, 146, 151, 151, 152, 153, 168, 173, 178, 205, 214, 243, 345, 372, 418, 584, 593, 667, 715]}}, "density_of_states": {"bin_width_cm-1": 40, "percent_of_modes": [1, 9, 19, 18, 18, 6, 3, 0, 3, 5, 4, 0, 0, 0, 5, 5, 2, 4]}, "mean_frequency_cm-1": 240, "mean_frequency_by_element_cm-1": {"K": 137, "Ir": 149, "O": 366}, "debye_temperature_of_the_mean_frequency_K": 461, "widest_gap_cm-1": 159, "branch_groups": [{"branches": 19, "range_cm-1": [0, 227], "kinetic_energy_percent": {"K": 63, "O": 24, "Ir": 13}}, {"branches": 1, "range_cm-1": [237, 290], "kinetic_energy_percent": {"O": 80, "Ir": 12}}, {"branches": 2, "range_cm-1": [344, 385], "kinetic_energy_percent": {"O": 93}}, {"branches": 1, "range_cm-1": [401, 419], "kinetic_energy_percent": {"O": 99}}, {"branches": 3, "range_cm-1": [578, 677], "kinetic_energy_percent": {"O": 92}}, {"branches": 1, "range_cm-1": [711, 718], "kinetic_energy_percent": {"O": 100}}], "zero_point_energy_meV_per_atom": 44.7, "vibrational_free_energy_meV_per_atom": {"50 K": 44, "100 K": 41, "200 K": 24, "298 K": -3, "600 K": -124, "1000 K": -342}, "vibrational_entropy_J_per_K_mol_atoms": {"50 K": 3.3, "100 K": 10.3, "200 K": 21.7, "298 K": 29.9, "600 K": 45.9, "1000 K": 58.3}, "isochoric_heat_capacity_J_per_K_mol_atoms": {"50 K": 6.6, "100 K": 13.5, "200 K": 19.2, "298 K": 21.6, "600 K": 23.9, "1000 K": 24.6}, "isochoric_specific_heat_at_298_K_J_per_g_K": 0.471, "mean_on_site_force_constant_N_per_m": {"K": 48, "Ir": 512, "O": 167}, "rms_displacement_along_one_axis_at_298_K_Å": {"K": 0.131, "Ir": 0.091, "O": 0.132}, "rms_displacement_along_one_axis_at_0_K_Å": {"K": 0.06, "Ir": 0.032, "O": 0.068}, "rms_displacement_by_axis_at_298_K_Å": {"K": {"a": 0.138, "b": 0.127, "c": 0.134}, "Ir": {"a": 0.095, "b": 0.088, "c": 0.097}, "O": {"a": 0.163, "b": 0.101, "c": 0.146}}}, "ground_state": {"method": "r²SCAN", "program": "dft", "energy_above_hull_meV_per_atom": 0, "magnetic_order": "antiferromagnetic"}, "notes_on_the_results": {"notes": ["The optical frequencies at Γ are without the shift of the longitudinal modes, which takes none above the highest.", "The zone's boundary is listed only where a wave doubles the cell. The softest mode there has 57% of its kinetic energy on Ir, 24% on K and 19% on O, and moves the atoms mostly along a.", "The forces are those of its calculated antiferromagnetic order at 0 K.", "The remaining notes are on the crystal's structure and ground state.", "Without a U, the gap in r²SCAN of a compound with moments on an open d shell can be several times too narrow."]}, "run_times": {"this_property": ["r²SCAN single point, 136 runs (spin-polarised): from 15 s (18 atoms, 96 k-points) to 56 s (36 atoms, 48 k-points) on 16 vCPUs (AMD EPYC), summing to 73 min.", "PBEsol+U single point, 4 runs (18 atoms, spin-polarised): from 9 s (18 k-points, light settings) to 17 s (32 k-points) on 4 vCPUs (AMD EPYC), summing to 53 s.", "PBEsol+U single point, 2 runs (18 atoms, spin-polarised): 14 s (120 k-points) and 18 s (144 k-points) on 16 vCPUs (AMD EPYC).", "PBEsol+U search for the lowest filling of the orbitals, 2 runs (18 atoms, 8 k-points, spin-polarised, light settings): 7 to 8 s each on 4 vCPUs (AMD EPYC).", "PBEsol+U relaxation (18 atoms, 60 k-points, spin-polarised, 5 steps): 14 s on 16 vCPUs (AMD EPYC).", "PBEsol+U single point with band energies, 2 runs (18 atoms, 120 k-points, spin-polarised): 15 s (bands at 14 k-points) and 47 s (bands at 216 k-points) on 16 vCPUs (AMD EPYC).", "PBEsol+U DFPT permittivity and Born charges with their ground state (18 atoms, 72 k-points, further k-points of its own for the field's response, spin-polarised): 55 s on 16 vCPUs (AMD EPYC).", "phonopy, phonon spectrum and thermal properties from given force constants (9 atoms): 4 s on 4 vCPUs (AMD EPYC).", "phonopy, phonon density of states from given force constants (9 atoms): 2 s on 4 vCPUs (AMD EPYC).", "phonopy, phonon dispersion from given force constants (9 atoms): 2 s on 4 vCPUs (AMD EPYC).", "Together these used 20 vCPU-hours."]}}